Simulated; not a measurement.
{"material": "amorphous Sb₂₀Te₆₆Se₁₄", "nominal_atomic_percent": {"Sb": 20.0, "Se": 14.0, "Te": 66.0}, "how_its_cells_were_made": "A learned potential (a NEP) cooled 6 melts of about 100 atoms (starting temperature 1200 K) at 0.7 to 2.1 K/ps, under 0.3 GPa, and another, PET-MAD, annealed them. VASP, in r²SCAN+rVV10 without spin, then relaxed each glass's atoms and volume at 0 K. The melts were cooled under a load, which was chosen to bring six trial glasses near their measured densities. So fast a quench leaves more disorder than a real glass has, and the composition may really crystallise or unmix.", "cell": "Number 6 of 6. One cell's values scatter about the glass's.", "atoms_in_the_cell": {"Sb": 20, "Se": 14, "Te": 66}, "structure": {"method": "A learned potential's quench, last relaxed in r²SCAN+rVV10 by our DFT code.", "cubic_cell_side_angstrom": 15.131, "positions_angstrom": {"Sb": [[10.44, 1.5, 3.55], [7.62, 1.74, 10.34], [7.79, 4.95, 4.36], [13.3, 8.69, 2.79], [13.38, 12.91, 1.97], [8.04, 13.31, 12.54], [1.54, 11.24, 14.16], [14.47, 11.56, 10.32], [14.34, 14.75, 12.82], [10.38, 12.24, 9.57], [1.46, 10.66, 5.49], [14.51, 8.29, 7.72], [4.59, 5.4, 0.39], [7.13, 2.53, 1.53], [11.8, 4.56, 6.55], [10.34, 9.06, 14.79], [7.97, 9.26, 10.77], [9.02, 7.6, 7.36], [12.91, 1.76, 9.81], [4.11, 2.29, 4.2]], "Se": [[9.52, 0.07, 10.77], [14.27, 10.69, 6.64], [7.53, 2.17, 4.08], [9.1, 5.29, 13.38], [0.4, 10.78, 3.11], [1.55, 2.41, 3.71], [8.28, 10.75, 8.63], [3.77, 5.91, 10.97], [7.34, 5.4, 1.84], [12.81, 10.47, 1.0], [9.81, 11.37, 12.0], [4.41, 2.61, 1.65], [7.74, 7.82, 5.07], [12.88, 13.6, 10.61]], "Te": [[4.45, 8.32, 14.98], [10.41, 7.61, 10.26], [3.27, 13.98, 3.95], [6.45, 7.41, 8.93], [9.94, 10.62, 3.76], [12.0, 9.96, 9.14], [5.55, 15.12, 13.71], [10.24, 1.72, 0.68], [14.37, 7.64, 12.03], [8.92, 13.84, 6.79], [4.72, 4.95, 5.29], [3.11, 2.65, 13.43], [13.31, 0.89, 3.44], [5.32, 4.33, 12.49], [1.68, 13.95, 1.22], [8.54, 10.62, 1.33], [0.92, 4.74, 2.41], [11.93, 1.85, 12.47], [7.99, 7.54, 13.88], [4.77, 10.55, 3.79], [2.07, 9.31, 1.64], [1.32, 7.5, 5.77], [3.43, 3.92, 9.41], [3.47, 10.56, 8.37], [13.79, 10.25, 12.77], [10.94, 7.25, 1.78], [5.89, 8.27, 2.67], [8.99, 5.04, 10.73], [0.03, 7.41, 0.9], [5.74, 3.63, 7.83], [12.62, 5.17, 0.16], [13.11, 0.43, 6.2], [4.94, 10.91, 11.35], [3.62, 6.45, 3.0], [0.97, 14.86, 8.58], [5.37, 9.0, 6.83], [4.83, 13.4, 6.33], [10.86, 4.3, 3.69], [9.35, 14.21, 0.5], [5.12, 0.26, 10.61], [10.48, 1.13, 6.79], [0.28, 5.08, 8.72], [2.63, 1.55, 7.36], [6.39, 11.13, 13.84], [3.93, 12.55, 0.08], [14.54, 5.8, 4.57], [12.82, 4.62, 9.6], [1.01, 13.57, 5.44], [0.77, 3.47, 6.33], [0.48, 1.58, 10.68], [6.55, 12.96, 9.92], [11.91, 6.56, 12.91], [12.28, 13.36, 14.52], [0.65, 1.18, 15.0], [7.05, 0.92, 7.48], [14.09, 3.4, 13.47], [9.12, 4.71, 7.53], [1.52, 13.08, 11.91], [2.83, 9.08, 12.69], [11.2, 13.05, 3.82], [11.86, 7.33, 6.12], [1.97, 5.01, 14.35], [1.64, 8.81, 9.55], [7.35, 2.14, 13.4], [6.62, 14.69, 1.32], [7.02, 12.41, 4.99]]}}, "density": {"method": "The volume that VASP's r²SCAN+rVV10 gave after the learned potential's quench.", "known_error": "It was about 4% under the measured density in 32 chalcogenide glasses and films.", "g_per_cm3": 5.73}, "thermal_conductivity": {"method": "Calculated by the harmonic theory of Allen and Feldman, in r²SCAN+rVV10 without spin, by our plane-wave PAW DFT code. That relaxed the cell's atoms again at its volume, to 0.003 eV/Å, and found its force constants by perturbation theory, at 300 eV and Γ. They were interpolated to 4×4×4 wavevectors. The long-ranged forces of the Born charges are left out in this cell, where the filled and empty levels at that k-point, which may be a defect's, lie within 0.5 eV, and the levels there are smeared by 0.05 eV. A mode's diffusivity sums its couplings to the others by the heat flux, and we gave that sum's delta function a Gaussian's standard deviation of 0.27 meV, which is four spacings of the lower half of the modes. The modes have Bose–Einstein statistics, and the structure is frozen at every temperature. Anharmonicity, the long free paths of sound waves, any electrons' heat and a film's interfaces are left out.", "known_error": "It usually reads low, and it failed its check on changes. For about 35 chalcogenide glasses and films at room temperature, it gave a median of about 0.75 of the measured value, and 0.6 to 1.15 for eight in ten. Most bulk selenides read about 0.7, as did Ge₂Sb₂Te₅, the best-measured film, while one laboratory's films and two Te-rich glasses mostly read high. It followed the changes among bulk Ge–Ga–Se glasses, but among like tellurides it did worse than assuming none. Other temperatures are unchecked, and many such glasses soften or crystallise below 600 K.", "cautions": ["Some of these results are doubtful; see the notes after them."], "at_300_k_w_per_m_k": 0.164, "along_x_y_and_z_at_300_k_w_per_m_k": [0.157, 0.159, 0.177], "by_temperature_w_per_m_k": {"100 K": 0.154, "150 K": 0.16, "200 K": 0.162, "250 K": 0.164, "300 K": 0.164, "400 K": 0.165, "500 K": 0.165, "600 K": 0.165}, "notes_on_the_results": {"cautions": ["In this cell, some interpolated modes away from Γ are imaginary, and are left out."]}}, "notes_on_the_results": {"remarks": ["2 of the 6 melts showed Bragg peaks at first, and ended amorphous only when cooled again, faster."]}, "run_times": ["r²SCAN+rVV10 relaxation, perturbation theory and Allen–Feldman sums in our DFT code (100 atoms): 3,630 s on 16 vCPUs (AMD EPYC)."]}